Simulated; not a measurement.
{"formula": "Tl2Ag2GeTe4", "space_group": "Fmm2", "property": "band gap", "method": {"name": "HSE06, without phonons or spin–orbit coupling, but for the values that name the coupling", "program": "dft", "known_error": "In our tests on 56 compounds of Tl, Pb or Bi, HSE06 without spin–orbit coupling missed the measured gap by 0.5 eV on average, and was usually too wide."}, "notes": ["HSE06's band edges were sought on its k-mesh, at points where the ground state's bands lie at or near their edges, and where its own levels pointed to a narrower gap. So a place that symmetry doesn't fix is usually taken from those bands, and is only rough.", "The change that spin–orbit coupling makes to the gap is from HSE06 made self-consistent with it.", "In our tests on 16 gaps under 4 eV, HSE06 with the coupling was 0.2 eV narrower than measured on average, and it can be 1 eV narrower in an ionic crystal.", "Coordinates of k are in the reciprocal axes of the conventional cell."], "values": {"band_gap_eV": 0.72, "gap_type": "indirect", "valence_top_at": "zone-boundary point k = (1, 1, 0)", "conduction_bottom_at": "near k = (1, 0, 0.24)", "least_direct_gap_eV": 0.91, "least_direct_gap_at": "near k = (0, 0.01, 0.86)", "band_gap_with_spin_orbit_eV": 0.57, "least_direct_gap_with_spin_orbit_eV": 0.69}, "structure": {"cell": {"a": 11.772, "b": 12.237, "c": 7.399}, "sites": [["Tl", "8b", 0.25, 0.25, 0], ["Ag", "8c", 0, 0.1161, 0.097], ["Ge", "4a", 0, 0, 0.5175], ["Te", "8c", 0, 0.1677, 0.7352], ["Te", "8d", 0.1749, 0, 0.2983]], "relaxed_in": "r²SCAN+rVV10", "starting_structure": "a calculated one, made by putting other elements into a structure from the Materials Project or the Crystallography Open Database and relaxing it with the learned potential PET-OMat"}, "ground_state": {"method": "r²SCAN+rVV10", "program": "dft", "energy_above_hull_meV_per_atom": 0, "band_gap_eV": 0.3, "band_gap_with_spin_orbit_eV": 0.22, "magnetic_order": "none"}, "notes_on_the_results": {"notes": ["The coupling changes the ground state's gap by at most a third, and on average narrows its direct gaps by under a third of the least one, so the bands are taken not to be inverted by it."]}, "run_times": {"this_property": ["HSE06 single point with band energies, 3 runs (9 atoms): from 53 s (4×4×4 k-mesh, bands at 5 k-points) to 58 s (3×3×3 k-mesh, bands at 9 k-points) on 16 vCPUs (Intel Xeon), summing to 2.8 min.", "HSE06 single point, 3 runs (9 atoms): from 20 s (3×3×3 k-mesh) to 31 s (45 k-points) on 16 vCPUs (Intel Xeon), summing to 82 s.", "HSE06+SOC single point with band energies, 3 runs (9 atoms, 45 k-points): from 3.4 min (bands at 4 k-points) to 6.5 min (bands at 14 k-points) on 32 vCPUs (Intel Xeon), summing to 15 min.", "Together these used 9.3 vCPU-hours."]}}